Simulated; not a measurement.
{"formula": "Ni3InSnS2", "space_group": "R-3m", "property": "Mössbauer parameters", "of": {"nucleus": "119Sn"}, "method": {"name": "r²SCAN", "program": "dft", "known_error": "In our tests its isomer shifts missed 27 measured ones by 0.12 mm/s on average, and its splittings were typically a quarter off, and too large for tin(II)."}, "notes": ["The parameters are for atoms at rest. Velocities are for the γ ray of 23.87 keV. The splitting has the sign of eQVzz, for the excited level's tabulated quadrupole moment Q of −132 mb (Stone, IAEA, INDC(NDS)-0833, 2021).", "The hyperfine field rests on the calculated magnetic order, leaves out its orbital and dipolar parts, and isn't given as a value. At Sb in Pd₂MnSb it was 15% too large (Phys. Rev. C 13, OSTI 7362589).", "The isomer shift is against CaSnO₃ or SnO₂, from the density at the nucleus by a straight line that is fitted to the measured shifts of 27 sites. How well it ranks similar crystals hasn't been tested.", "Spin–orbit coupling is left out, which can move the gradients at and beside In and Sn. In our tests it moved some heavy elements' by next to nothing, and Bi's in Bi₂Se₃ by over half.", "The gradients are those of the magnetic state, whose order, uneven filling of the orbitals or slight distortion can give a site a gradient or an asymmetry that the structure's symmetry forbids."], "caution": "The crystal's structure or ground state is in some doubt; see the notes after the results.", "values": {"sites": {"Sn": {"isomer_shift_mm_per_s": 2.45, "quadrupole_splitting_mm_per_s": 2.23, "Vzz_1e21_V_per_m2": -26.9, "asymmetry": 0, "Vzz_axis": "along c", "contact_hyperfine_field_T": null}}}, "structure": {"cell": {"a": 5.454, "c": 13.213}, "sites": [["Ni", "9d", 0.5, 0, 0.5], ["In", "3b", 0, 0, 0.5], ["Sn", "3a", 0, 0, 0], ["S", "6c", 0, 0, 0.278]], "relaxed_in": "r²SCAN", "starting_structure": "a calculated one from the Open Quantum Materials Database"}, "ground_state": {"method": "r²SCAN", "program": "dft", "energy_above_hull_meV_per_atom": 26, "magnetic_order": "ferromagnetic", "kind_of_order_is_decided_in_this_method": false}, "notes_on_the_results": {"notes": ["At Sn the calculation gives a contact hyperfine field of +17.6 T, counted as positive along the crystal's net spin moment.", "By Löwdin's projections, Sn's valence shell holds 1.65 s and 2.43 p electrons, of which the p orbital along the axis of Vzz holds 1.03 electrons, and the two across it 0.70 each on average. These counts move charge from anions to cations, so they compare only between sites with like neighbours, and to about 0.03 electron. In our tests such counts followed large changes of a gradient, but not always those of about 10%. In a few test crystals an s electron was worth about +3.6 mm/s of shift, and a p electron −0.4.", "The remaining notes are on the crystal's structure and ground state.", "The crystal lies 26 meV per atom above another structure of this formula, one from OQMD in space group R-3m too but with its atoms arranged differently.", "The magnetic order is undecided, since the lowest states are too close to rank with confidence. DFT often gives a metal weak moments that the real one lacks, so this one's may not be real."]}, "run_times": {"this_property": ["r²SCAN single point with electric field gradients, 2 runs (7 atoms, spin-polarised): 51 s (12×12×12 k-mesh) and 86 s (15×15×15 k-mesh) on 16 vCPUs (AMD EPYC).", "r²SCAN single point (7 atoms, 9×9×9 k-mesh, spin-polarised): 1.8 min on 4 vCPUs (AMD EPYC).", "Together these used 44 vCPU-minutes."]}}